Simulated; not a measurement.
{"series": "A metal's adatom takes a ligand from the terrace and desorbs (the metal and its face: Ru on Ru(0001); the element that it takes: O; the atoms of that element that it already has: 2; its other ligands, which are O atoms: 0)", "what_changes": "the atoms of that element on the cell's terrace", "about": "These values are gathered from the members' own records, and the series may have further members that aren't given here. A pair of members is compared in the methods that have both. The methods disagree on it if two put it in opposite orders, each by more than any stated margin, and it's otherwise too close to tell if one is within that margin. Signs are counted likewise. A percentage is null where the mean size is within the margin. Agreement between methods doesn't show that they're right.", "quantities": [{"quantity": "the barrier to the ligand's uptake, from the lowest earlier minimum, in eV", "methods_and_checks": ["Plane-wave PAW DFT on slabs in the DFT code, with no zero-point terms. A learned potential proposed the structures, r²SCAN+rVV10 converged them, and any other method is a single point on those. This sort of step hasn't been checked against measurements. In a related check of 14 measured bonds of H, O, Cl and I atoms to metals, r²SCAN+rVV10 overbound by a mean 12% (28% in the four with a halogen), where RPBE erred by 5%. RPBE has no dispersion term, so can put a state that dispersion binds, as it does a large adsorbed molecule, far too high. The methods' agreement is therefore also counted without it. Each member's path starts from just one arrangement. So a difference of several tenths of an eV, or as much as a barrier itself, may only reflect the side from which the ligand comes, or a missed path."], "members": [{"member": "1", "note": "Its own record lists a doubt. It counts from a form of the surface 0.15 eV below the prepared one. The barrier counts from before a move of 3.1 Å to the path's start, whose own saddle wasn't located. Its path ends 0.47 eV above the lowest adsorbed product found. ", "rev-vdW-DF2": 1.28, "RPBE": 1.22}, {"member": "4", "note": "Its own record lists a doubt. It counts from a form of the surface 0.41 eV below the prepared one. Its path ends 0.62 eV above the lowest adsorbed product found.", "r²SCAN+rVV10": 1.19, "rev-vdW-DF2": 1.12}, {"member": "9", "note": "Its own record lists a doubt. It counts from a form of the surface 0.24 eV below the prepared one. Its path ends 0.33 eV above the lowest adsorbed product found.", "r²SCAN+rVV10": 0.56, "rev-vdW-DF2": 0.51, "RPBE": 0.49}]}, {"quantity": "the reaction energy of the ligand's uptake, to the lowest adsorbed product found, in eV", "methods_and_checks": ["Plane-wave PAW DFT on slabs in the DFT code, with no zero-point terms. A learned potential proposed the structures, r²SCAN+rVV10 converged them, and any other method is a single point on those. This sort of step hasn't been checked against measurements. In a related check of 14 measured bonds of H, O, Cl and I atoms to metals, r²SCAN+rVV10 overbound by a mean 12% (28% in the four with a halogen), where RPBE erred by 5%. RPBE has no dispersion term, so can put a state that dispersion binds, as it does a large adsorbed molecule, far too high. The methods' agreement is therefore also counted without it."], "members": [{"member": "1", "note": "Its own record lists a doubt. It counts from a form of the surface 0.15 eV below the prepared one.", "r²SCAN+rVV10": 0.86, "rev-vdW-DF2": 0.79, "RPBE": 0.45}, {"member": "4", "note": "Its own record lists a doubt. It counts from a form of the surface 0.41 eV below the prepared one.", "r²SCAN+rVV10": 0.55, "rev-vdW-DF2": 0.57}, {"member": "9", "note": "Its own record lists a doubt. It counts from a form of the surface 0.24 eV below the prepared one.", "r²SCAN+rVV10": 0.16, "rev-vdW-DF2": 0.14, "RPBE": 0.13}]}, {"quantity": "the desorption energy of the lowest adsorbed product found, in eV", "methods_and_checks": ["Plane-wave PAW DFT on slabs in the DFT code, with no zero-point terms. A learned potential proposed the structures, r²SCAN+rVV10 converged them, and any other method is a single point on those. This sort of step hasn't been checked against measurements. In a related check of 14 measured bonds of H, O, Cl and I atoms to metals, r²SCAN+rVV10 overbound by a mean 12% (28% in the four with a halogen), where RPBE erred by 5%. RPBE has no dispersion term, so can put a state that dispersion binds, as it does a large adsorbed molecule, far too high. The methods' agreement is therefore also counted without it."], "members": [{"member": "1", "note": "Its own record lists a doubt.", "r²SCAN+rVV10": 5.5, "rev-vdW-DF2": 4.84, "RPBE": 3.46}, {"member": "4", "note": "Its own record lists a doubt.", "r²SCAN+rVV10": 4.98, "rev-vdW-DF2": 4.34, "RPBE": 2.94}, {"member": "9", "note": "Its own record lists a doubt.", "r²SCAN+rVV10": 3.86, "rev-vdW-DF2": 3.41, "RPBE": 2.12}], "agreement": {"margin": 0.03, "all methods but RPBE": {"on_each_member's_sign": {"agree": 3, "disagree": 0}, "on_each_pair's_order": {"agree": 3, "disagree": 0}}, "all methods": {"on_each_member's_sign": {"agree": 3, "disagree": 0}, "on_each_pair's_order": {"agree": 3, "disagree": 0}}, "rev-vdW-DF2 against r²SCAN+rVV10": {"on_each_member's_sign": {"agree": 3, "disagree": 0}, "on_each_pair's_order": {"agree": 3, "disagree": 0}, "mean_difference": -0.583, "mean_absolute_difference_as_percent_of_the_mean_size": 12.2, "mean_absolute_difference_in_changes_between_members_as_percent_of_their_mean_size": 12.8}, "RPBE against r²SCAN+rVV10": {"on_each_member's_sign": {"agree": 3, "disagree": 0}, "on_each_pair's_order": {"agree": 3, "disagree": 0}, "mean_difference": -1.94, "mean_absolute_difference_as_percent_of_the_mean_size": 40.6, "mean_absolute_difference_in_changes_between_members_as_percent_of_their_mean_size": 18.3}}}, {"quantity": "the reaction energy, to the product in the gas, in eV", "methods_and_checks": ["Plane-wave PAW DFT on slabs in the DFT code, with no zero-point terms. A learned potential proposed the structures, r²SCAN+rVV10 converged them, and any other method is a single point on those. This sort of step hasn't been checked against measurements. In a related check of 14 measured bonds of H, O, Cl and I atoms to metals, r²SCAN+rVV10 overbound by a mean 12% (28% in the four with a halogen), where RPBE erred by 5%. RPBE has no dispersion term, so can put a state that dispersion binds, as it does a large adsorbed molecule, far too high. The methods' agreement is therefore also counted without it."], "members": [{"member": "1", "note": "Its own record lists a doubt. It counts from a form of the surface 0.15 eV below the prepared one.", "r²SCAN+rVV10": 6.36, "rev-vdW-DF2": 5.63, "RPBE": 3.9}, {"member": "4", "note": "Its own record lists a doubt. It counts from a form of the surface 0.41 eV below the prepared one.", "r²SCAN+rVV10": 5.52, "rev-vdW-DF2": 4.9, "RPBE": 3.12}, {"member": "9", "note": "Its own record lists a doubt. It counts from a form of the surface 0.24 eV below the prepared one.", "r²SCAN+rVV10": 4.02, "rev-vdW-DF2": 3.54, "RPBE": 2.25}], "agreement": {"margin": 0.03, "all methods but RPBE": {"on_each_member's_sign": {"agree": 3, "disagree": 0}, "on_each_pair's_order": {"agree": 3, "disagree": 0}}, "all methods": {"on_each_member's_sign": {"agree": 3, "disagree": 0}, "on_each_pair's_order": {"agree": 3, "disagree": 0}}, "rev-vdW-DF2 against r²SCAN+rVV10": {"on_each_member's_sign": {"agree": 3, "disagree": 0}, "on_each_pair's_order": {"agree": 3, "disagree": 0}, "mean_difference": -0.61, "mean_absolute_difference_as_percent_of_the_mean_size": 11.5, "mean_absolute_difference_in_changes_between_members_as_percent_of_their_mean_size": 10.7}, "RPBE against r²SCAN+rVV10": {"on_each_member's_sign": {"agree": 3, "disagree": 0}, "on_each_pair's_order": {"agree": 3, "disagree": 0}, "mean_difference": -2.21, "mean_absolute_difference_as_percent_of_the_mean_size": 41.7, "mean_absolute_difference_in_changes_between_members_as_percent_of_their_mean_size": 29.5}}}]}